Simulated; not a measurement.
{"formula": "Sr3Pd2Au2Si4", "space_group": "Immm", "property": "relaxed structure and formation energy", "method": {"name": "r²SCAN", "program": "our DFT code", "known_error": "On alloys and other crystals with few anions or none in our tests, it missed measured formation enthalpies by 0.05 eV per atom and volumes by 1.5% on average. Its competing phases and elements may have used any of our builds. Put on one zero, their energies agreed within 0.13 meV per atom in nine of ten, but about one magnetic run in fifty ended in another state."}, "notes": ["A learned potential took the relaxation's first steps, and DFT finished it. No distortion of lower symmetry was looked for, except any that an order of spins or orbitals brings, so the crystal may be unstable against one.", "The values with spin–orbit coupling rest on a further run, with no atom moved. All the others leave it out. In our tests on six compounds, our DFT code and VASP differed by 0.01 eV per atom on average in the coupling's effect on the formation energy.", "The hull is built from a list of measured and predicted phases of these elements, in the same method. Most of those were relaxed by a learned potential and then loosely by DFT, which in a few left the potential's cell as it was.", "In our tests the cohesive energies of 22 transition metals missed by 0.4 eV per atom on average, and a compound carries its elements' errors in proportion.", "The states at the Fermi level are averaged over about 0.1 eV.", "A label such as Sr1 counts that element's sites, in the structure's order.", "The formation energy is relative to fcc Sr (ferromagnetic in r²SCAN, unlike the real metal; the moments lower that metal by about 8 meV per Sr atom), fcc Pd (ferromagnetic in r²SCAN, unlike the real metal; the moments lower that metal by about 10 meV per Pd atom), fcc Au and diamond Si.", "Our list of phases has no other structure of this formula, so none was compared."], "structure": {"cell": {"a": 4.364, "b": 4.461, "c": 24.333}, "sites": [["Sr", "2a", 0, 0, 0], ["Sr", "4j", 0.5, 0, 0.1479], ["Pd", "4i", 0, 0, 0.2487], ["Au", "4j", 0.5, 0, 0.3999], ["Si", "4i", 0, 0, 0.4515], ["Si", "4j", 0.5, 0, 0.2962]], "relaxed_in": "r²SCAN", "before_relaxation": {"source": "a calculated one from the Open Quantum Materials Database", "space_group": "Immm", "cell": {"a": 4.391, "b": 4.465, "c": 24.493}, "sites": [["Sr", "2a", 0, 0, 0], ["Sr", "4j", 0.5, 0, 0.1479], ["Pd", "4i", 0, 0, 0.2488], ["Au", "4j", 0.5, 0, 0.4001], ["Si", "4i", 0, 0, 0.4519], ["Si", "4j", 0.5, 0, 0.2961]]}}, "values": {"formation_energy_eV_per_atom": -0.752, "energy_above_hull_meV_per_atom": 0, "cohesive_energy_eV_per_atom": 4.31, "band_gap_eV": 0.0, "states_at_fermi_level_per_eV_per_atom": 0.48, "unenhanced_sommerfeld_coefficient_mJ_per_K2_per_mol_of_atoms": 1.13, "density_g_per_cm3": 6.89, "volume_Å3_per_atom": 21.53, "magnetic_order": "none", "formation_energy_with_spin_orbit_eV_per_atom": -0.764, "band_gap_with_spin_orbit_eV": 0.0, "states_at_fermi_level_with_spin_orbit_per_eV_per_atom": 0.46, "dimensions_of_bonding": 3, "is_polar": false, "nearest_neighbours_Å": {"Si–Si": 2.36, "Pd–Si": 2.47, "Au–Si": 2.52, "Sr–Pd": 3.28, "Sr–Au": 3.3}, "neighbours": {"Sr1": "4 Au at 3.30 Å and 8 Si at 3.34 Å", "Sr2": "4 Pd (2 at 3.28 and 2 at 3.36 Å), 6 Si (2 at 3.29 and 4 at 3.40 Å) and 4 Au at 3.33 Å [1 more Si at 3.61 Å]", "Pd": "4 Si (2 at 2.47 and 2 at 2.48 Å), 4 Pd at 3.12 Å and 4 Sr (2 at 3.28 and 2 at 3.36 Å)", "Au": "3 Si at 2.52 Å and 6 Sr (2 at 3.30 and 4 at 3.33 Å)", "Si1": "1 Si at 2.36 Å, 2 Au at 2.52 Å and 6 Sr (2 at 3.29 and 4 at 3.34 Å)", "Si2": "4 Pd (2 at 2.47 and 2 at 2.48 Å), 1 Au at 2.52 Å and 4 Sr at 3.40 Å [1 more Sr at 3.61 Å]"}, "lowest_mixture_of_other_formulas": [{"formula": "Sr2AuSi3", "space_group": "Fmmm", "share_of_atoms": 0.436, "formation_energy_eV_per_atom": -0.692, "structure_is_from": "OQMD"}, {"formula": "Sr2Pd5Si4", "space_group": "Cmce", "share_of_atoms": 0.4, "formation_energy_eV_per_atom": -0.78, "structure_is_by_analogy": true}, {"formula": "SrAu2", "space_group": "Imma", "share_of_atoms": 0.164, "formation_energy_eV_per_atom": -0.793, "structure_is_from": "the Materials Project"}], "energy_above_that_mixture_meV_per_atom": -8}, "notes_on_the_results": {"notes": ["The relaxed crystal is itself among the listed phases, one from OQMD.", "No lower state came from starting with parallel spins."]}, "run_times": {"relaxation_and_ground_state": ["The learned potential PET-MAD, first guess at the structure, which DFT may not use (11 atoms): 13 s on 4 vCPUs (AMD EPYC).", "Our DFT code, r²SCAN single point, 5 runs (11 atoms): from 10 s (128 k-points, light settings) to 33 s (400 k-points) on 4 vCPUs (AMD EPYC), summing to 1.7 min.", "Our DFT code, r²SCAN relaxation (11 atoms, 200 k-points, 5 steps): 14 s on 16 vCPUs (AMD EPYC).", "Our DFT code, r²SCAN single point with band energies (11 atoms, 200 k-points, bands at 171 k-points): 17 s on 16 vCPUs (AMD EPYC).", "Our DFT code, r²SCAN single point with density of states (11 atoms, 147 k-points, 1,176-point k-mesh for the density of states): 13 s on 16 vCPUs (AMD EPYC).", "Our DFT code, r²SCAN+SOC single point with density of states (11 atoms, 147 k-points, 1,176-point k-mesh for the density of states): 49 s on 16 vCPUs (AMD EPYC).", "Together these used 33 vCPU-minutes."]}}